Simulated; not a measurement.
{"material": "amorphous Tm₂O₃ on Ge", "family": "amorphous insulators on silicon, germanium and other cubic channels", "design": {"channel": "Ge", "host": "Tm", "guest": null, "share": 0.4, "nitrogen": 0}, "what": "one periodic stack of amorphous Tm₂O₃ and Ge(001), with two interfaces", "formula": "Tm48Ge88O88", "method": "A stack is periodic, with two abrupt interfaces on Ge(001), and has no native oxide, interlayer, hydrogen or fixed charge. The insulator has just enough extra anions to take the electrons of the faces' cut bonds. The insulator was melted and quenched between the faces by the learned potential PET-MAD, with every mass set to 25 u, under restraints that keep the channel whole, its back bonds free of anions, the anions apart and the film unpolarised. Then r²SCAN relaxed it for up to about eight steps at one k-point, with the channel's inner planes held, and lined up the two sides by the potentials at their atoms. The insulator's edges are medians over 6 cells of the glass alone, which PET-MAD quenched and r²SCAN relaxed. They are from PBE0 with 1/ε∞ of exact exchange, in one snapshot of PET-MAD's zero-point and 300 K vibrations. The channel's edges are HSE06's at r²SCAN's lattice, with the valence edge raised as spin–orbit coupling raises r²SCAN's. The code is our DFT code, but for the channel's lattice and spin–orbit shift and the glass's ε∞, which are VASP's.", "check_against_measurements": {"summary": "This method failed its check, against internal photoemission from one group on 12 channels and photoemission from seven groups on silicon. Between channels, a change in the insulator's conduction edge over the channel's valence edge was 0.68 eV off (root mean square), where 0.5 was allowed and predicting no change gives 0.70. A change of insulator was 0.69 eV off for electrons, against 0.64, and 0.87 for holes, against 0.92. Without silica, both were about twice as far off as predicting no change. Against internal photoemission, the conduction edges of insulators other than silica lay 0.5 eV too low on silicon, on average, and 0.5 eV too high on germanium. Barriers for holes were 0.7 eV too high on average, and Al₂O₃'s and HfO₂'s on silicon 0.9 to 2.3 eV too high. Nine of the alloy channels weren't compared, SiGe among them. The channel's gap, which the barrier for electrons subtracts, is unchecked, as are the density, the permittivity and the bonds.", "properties": {}}, "known_limit": "Where our DFT code holds a lanthanide's 4f shell in the core, it uses pslibrary's PAW files with an added f projector. That projector was set by agreement with VASP, so a repeat in VASP isn't wholly independent.", "caveats": ["The potential feels no long-range field, and it sets where the ions near the interface end up, and so the interface's dipole. Melting eight pairs again in r²SCAN moved their mean barriers by up to 0.7 eV, and the standard errors leave that out.", "A stack has a gap if r²SCAN gives it over 0.3 eV at its one k-point. The others are averaged in, and the mean is unsound if they are the majority.", "The learned potential treated Tm as Lu. DFT has Tm with its 4f shell in the core, so the edges leave out any 4f levels.", "By our own rule, a cell is partly crystallised if its cations' strongest Bragg peak is over half a perfect crystal's. Glassy ones have 0.15 to 0.4 of it, and some lie between.", "The hybrid's gaps of these glasses can miss those of real films by about 2 eV either way. Silica's is 9.9 eV against a measured 8.9 (Afanas'ev and Stesmans, 2000)."], "this_stack": {"electron_barrier_ev": 3.229, "hole_barrier_ev": 1.81, "r2scan_gap_at_one_k_point_ev": 0.177}, "mean_of_all_stacks": {"electron_barrier_ev": 2.851, "hole_barrier_ev": 2.188, "percent_with_a_gap": 70.0}, "partly_crystallised": false, "strongest_bragg_peak_of_the_cations": 0.341, "mean_atom_of_the_channel_faces": {"bonds_to_insulator_anions": 1.938, "bonds_to_insulator_cations": 0.0, "bonds_along_the_face": 0.25, "share_with_under_four_bonds": 0.0}, "largest_force_left_ev_angstrom": 1.124, "quench_ps": 13.8, "structure_from_learned_potential": {"lattice_angstrom": [[11.361, 0.0, 0.0], [0.0, 11.361, 0.0], [0.0, 0.0, 31.38]], "sites_fractional": [["Ge", 0.9573, 0.9742, 0.4502], ["Ge", 0.2489, 0.2985, 0.4526], ["Ge", 0.9685, 0.4911, 0.4444], ["Ge", 0.2677, 0.7767, 0.4525], ["Ge", 0.4788, 0.9918, 0.4593], ["Ge", 0.772, 0.271, 0.4514], ["Ge", 0.4695, 0.5115, 0.4584], ["Ge", 0.8039, 0.8034, 0.4548], ["Ge", 0.1185, 0.3882, 0.401], ["Ge", 0.3698, 0.1383, 0.4141], ["Ge", 0.1209, 0.883, 0.4092], ["Ge", 0.3769, 0.6398, 0.4058], ["Ge", 0.6154, 0.3851, 0.4145], ["Ge", 0.8751, 0.1311, 0.4051], ["Ge", 0.628, 0.8823, 0.4141], ["Ge", 0.8648, 0.6416, 0.405], ["Ge", 0.0023, 0.2503, 0.3602], ["Ge", 0.2506, 0.0082, 0.3651], ["Ge", 0.0047, 0.7533, 0.362], ["Ge", 0.2543, 0.5101, 0.3609], ["Ge", 0.5, 0.2543, 0.3659], ["Ge", 0.7469, 0.0023, 0.3632], ["Ge", 0.5092, 0.7578, 0.3635], ["Ge", 0.7418, 0.5025, 0.3642], ["Ge", 0.125, 0.125, 0.3168], ["Ge", 0.375, 0.375, 0.3168], ["Ge", 0.125, 0.625, 0.3168], ["Ge", 0.375, 0.875, 0.3168], ["Ge", 0.625, 0.125, 0.3168], ["Ge", 0.875, 0.375, 0.3168], ["Ge", 0.625, 0.625, 0.3168], ["Ge", 0.875, 0.875, 0.3168], ["Ge", 0.0, 0.0, 0.2715], ["Ge", 0.25, 0.25, 0.2715], ["Ge", 0.0, 0.5, 0.2715], ["Ge", 0.25, 0.75, 0.2715], ["Ge", 0.5, 0.0, 0.2715], ["Ge", 0.75, 0.25, 0.2715], ["Ge", 0.5, 0.5, 0.2715], ["Ge", 0.75, 0.75, 0.2715], ["Ge", 0.125, 0.375, 0.2263], ["Ge", 0.375, 0.125, 0.2263], ["Ge", 0.125, 0.875, 0.2263], ["Ge", 0.375, 0.625, 0.2263], ["Ge", 0.625, 0.375, 0.2263], ["Ge", 0.875, 0.125, 0.2263], ["Ge", 0.625, 0.875, 0.2263], ["Ge", 0.875, 0.625, 0.2263], ["Ge", 0.0, 0.25, 0.181], ["Ge", 0.25, 0.0, 0.181], ["Ge", 0.0, 0.75, 0.181], ["Ge", 0.25, 0.5, 0.181], ["Ge", 0.5, 0.25, 0.181], ["Ge", 0.75, 0.0, 0.181], ["Ge", 0.5, 0.75, 0.181], ["Ge", 0.75, 0.5, 0.181], ["Ge", 0.125, 0.125, 0.1358], ["Ge", 0.375, 0.375, 0.1358], ["Ge", 0.125, 0.625, 0.1358], ["Ge", 0.375, 0.875, 0.1358], ["Ge", 0.625, 0.125, 0.1358], ["Ge", 0.875, 0.375, 0.1358], ["Ge", 0.625, 0.625, 0.1358], ["Ge", 0.875, 0.875, 0.1358], ["Ge", 0.0069, 0.9918, 0.09], ["Ge", 0.2473, 0.2527, 0.0882], ["Ge", 0.0044, 0.4975, 0.0864], ["Ge", 0.2579, 0.7427, 0.088], ["Ge", 0.5033, 0.9934, 0.0876], ["Ge", 0.7501, 0.2503, 0.0885], ["Ge", 0.5036, 0.4972, 0.0908], ["Ge", 0.749, 0.7531, 0.0898], ["Ge", 0.125, 0.3728, 0.0369], ["Ge", 0.3583, 0.1065, 0.0455], ["Ge", 0.1284, 0.8618, 0.0431], ["Ge", 0.3957, 0.6239, 0.042], ["Ge", 0.6239, 0.3776, 0.0425], ["Ge", 0.8786, 0.1169, 0.0469], ["Ge", 0.6447, 0.8816, 0.039], ["Ge", 0.8698, 0.6261, 0.0438], ["Ge", 0.0066, 0.208, 0.9897], ["Ge", 0.2434, 0.9723, 0.9896], ["Ge", 0.9834, 0.7585, 0.9956], ["Ge", 0.2928, 0.4863, 0.9927], ["Ge", 0.4793, 0.2465, 0.0051], ["Ge", 0.8015, 0.0086, 0.9825], ["Ge", 0.5595, 0.7094, 0.9964], ["Ge", 0.7123, 0.5445, 0.9988], ["O", 0.3977, 0.3176, 0.6436], ["O", 0.3402, 0.8785, 0.7962], ["O", 0.121, 0.8795, 0.861], ["Tm", 0.141, 0.5259, 0.7719], ["Tm", 0.1163, 0.2888, 0.7056], ["O", 0.0162, 0.6958, 0.9451], ["O", 0.3306, 0.45, 0.5579], ["O", 0.2737, 0.4342, 0.8115], ["O", 0.7964, 0.5511, 0.8502], ["O", 0.6522, 0.8227, 0.8487], ["Tm", 0.9863, 0.8779, 0.9052], ["Tm", 0.6766, 0.4035, 0.6126], ["O", 0.1628, 0.833, 0.6294], ["O", 0.3168, 0.1717, 0.5373], ["Tm", 0.6422, 0.1507, 0.5491], ["Tm", 0.2669, 0.0374, 0.7565], ["Tm", 0.2287, 0.2461, 0.9373], ["O", 0.0339, 0.6694, 0.6684], ["Tm", 0.4312, 0.1419, 0.6663], ["O", 0.8156, 0.4923, 0.5856], ["O", 0.406, 0.8952, 0.8893], ["O", 0.0478, 0.488, 0.5708], ["O", 0.0087, 0.6731, 0.7515], ["O", 0.9879, 0.017, 0.5042], ["Tm", 0.9586, 0.3464, 0.6038], ["Tm", 0.3537, 0.8237, 0.6442], ["Tm", 0.3855, 0.0062, 0.5626], ["O", 0.1103, 0.9217, 0.7678], ["O", 0.8384, 0.8728, 0.7815], ["O", 0.0136, 0.5638, 0.4906], ["Tm", 0.6649, 0.402, 0.8411], ["Tm", 0.9046, 0.5717, 0.7035], ["Tm", 0.7177, 0.8317, 0.7286], ["O", 0.2131, 0.708, 0.4976], ["Tm", 0.1829, 0.5062, 0.5233], ["Tm", 0.2472, 0.0057, 0.8795], ["O", 0.6943, 0.9656, 0.9468], ["Tm", 0.5129, 0.9998, 0.9346], ["O", 0.5253, 0.0344, 0.5099], ["O", 0.1309, 0.1511, 0.8874], ["O", 0.0308, 0.3032, 0.9444], ["Tm", 0.1443, 0.5659, 0.6306], ["O", 0.8767, 0.7481, 0.8761], ["O", 0.7932, 0.2512, 0.6133], ["Tm", 0.1421, 0.0323, 0.6353], ["O", 0.8703, 0.1428, 0.9561], ["O", 0.7953, 0.7276, 0.6701], ["Tm", 0.9421, 0.1961, 0.8894], ["O", 0.0812, 0.2044, 0.595], ["O", 0.3068, 0.6764, 0.8663], ["O", 0.5857, 0.3291, 0.5603], ["O", 0.5024, 0.1262, 0.5956], ["O", 0.043, 0.9354, 0.6886], ["O", 0.0534, 0.6125, 0.8332], ["O", 0.1459, 0.3066, 0.4949], ["Tm", 0.497, 0.9125, 0.8297], ["O", 0.5389, 0.5528, 0.615], ["O", 0.3368, 0.4235, 0.4687], ["O", 0.7661, 0.6419, 0.7521], ["Tm", 0.8841, 0.6953, 0.8029], ["Tm", 0.9446, 0.8295, 0.6459], ["O", 0.5303, 0.7151, 0.9397], ["Tm", 0.2018, 0.7646, 0.8192], ["O", 0.6246, 0.1481, 0.6831], ["Tm", 0.9077, 0.6076, 0.5466], ["O", 0.7789, 0.291, 0.8811], ["O", 0.3893, 0.9059, 0.9778], ["O", 0.5154, 0.6096, 0.7153], ["Tm", 0.4159, 0.6147, 0.5667], ["O", 0.2558, 0.4249, 0.7208], ["Tm", 0.3674, 0.3137, 0.7653], ["O", 0.1387, 0.1158, 0.9811], ["O", 0.2519, 0.6766, 0.7584], ["O", 0.5688, 0.8763, 0.766], ["O", 0.9972, 0.289, 0.8324], ["O", 0.2205, 0.6313, 0.5736], ["O", 0.3106, 0.6269, 0.6553], ["O", 0.5119, 0.3669, 0.7251], ["Tm", 0.3746, 0.5021, 0.869], ["O", 0.3036, 0.883, 0.7088], ["O", 0.7284, 0.0076, 0.5798], ["Tm", 0.7655, 0.082, 0.6425], ["Tm", 0.6455, 0.4947, 0.7401], ["Tm", 0.4572, 0.2103, 0.867], ["Tm", 0.182, 0.2644, 0.8338], ["Tm", 0.1332, 0.1481, 0.536], ["O", 0.724, 0.4895, 0.6796], ["O", 0.518, 0.2935, 0.8097], ["O", 0.5493, 0.558, 0.8483], ["O", 0.1876, 0.9047, 0.9406], ["O", 0.7287, 0.3592, 0.7752], ["O", 0.3804, 0.809, 0.5753], ["Tm", 0.756, 0.9853, 0.8328], ["Tm", 0.6889, 0.3164, 0.9367], ["O", 0.8118, 0.7686, 0.5097], ["O", 0.5307, 0.8138, 0.6762], ["O", 0.9932, 0.4284, 0.7453], ["O", 0.4302, 0.1386, 0.7398], ["O", 0.8686, 0.3874, 0.4675], ["Tm", 0.9437, 0.0047, 0.7416], ["Tm", 0.6643, 0.6705, 0.8832], ["O", 0.3192, 0.1165, 0.8283], ["O", 0.5789, 0.0612, 0.8614], ["O", 0.5708, 0.1822, 0.9649], ["O", 0.9703, 0.7676, 0.575], ["Tm", 0.4259, 0.7745, 0.7403], ["Tm", 0.8776, 0.93, 0.5526], ["Tm", 0.8983, 0.2834, 0.7757], ["O", 0.7467, 0.1846, 0.4949], ["O", 0.7761, 0.1161, 0.7816], ["Tm", 0.1369, 0.7896, 0.7169], ["O", 0.0406, 0.4162, 0.6574], ["O", 0.338, 0.0071, 0.6301], ["O", 0.9446, 0.9933, 0.611], ["Tm", 0.9505, 0.5859, 0.8892], ["O", 0.1931, 0.2218, 0.7674], ["O", 0.2206, 0.1412, 0.6855], ["Tm", 0.3343, 0.7565, 0.9277], ["Tm", 0.4094, 0.2947, 0.5766], ["Tm", 0.6147, 0.1986, 0.749], ["O", 0.7481, 0.5059, 0.9444], ["O", 0.8954, 0.0193, 0.8736], ["Tm", 0.1706, 0.8037, 0.5621], ["O", 0.3688, 0.3443, 0.9791], ["O", 0.3019, 0.3294, 0.8837], ["O", 0.3612, 0.8921, 0.4739], ["O", 0.2983, 0.5569, 0.9425], ["O", 0.492, 0.5929, 0.5038], ["Tm", 0.4004, 0.4756, 0.681], ["O", 0.8121, 0.9592, 0.6931], ["O", 0.3614, 0.117, 0.9224], ["Tm", 0.6234, 0.6597, 0.6599], ["O", 0.9655, 0.1839, 0.7239], ["O", 0.5523, 0.3572, 0.8963], ["O", 0.1899, 0.9871, 0.5612], ["O", 0.916, 0.8956, 0.9734]]}, "structure_after_r2scan": {"lattice_angstrom": [[11.361, 0.0, 0.0], [0.0, 11.361, 0.0], [0.0, 0.0, 31.38]], "sites_fractional": [["Ge", 0.9591, 0.9635, 0.4505], ["Ge", 0.2542, 0.2855, 0.454], ["Ge", 0.9718, 0.4835, 0.445], ["Ge", 0.2758, 0.7645, 0.4544], ["Ge", 0.4844, 0.9819, 0.4603], ["Ge", 0.7771, 0.2618, 0.4534], ["Ge", 0.4765, 0.4988, 0.4561], ["Ge", 0.8076, 0.7928, 0.4553], ["Ge", 0.122, 0.379, 0.4022], ["Ge", 0.3736, 0.1283, 0.4142], ["Ge", 0.1254, 0.874, 0.4104], ["Ge", 0.3807, 0.6318, 0.4047], ["Ge", 0.6205, 0.3747, 0.4132], ["Ge", 0.8784, 0.1239, 0.4054], ["Ge", 0.6312, 0.8752, 0.4137], ["Ge", 0.8678, 0.6338, 0.4048], ["Ge", 0.0008, 0.2478, 0.3608], ["Ge", 0.2498, 0.003, 0.3656], ["Ge", 0.0042, 0.7507, 0.3622], ["Ge", 0.252, 0.506, 0.3614], ["Ge", 0.4989, 0.25, 0.3655], ["Ge", 0.7469, 0.0001, 0.3633], ["Ge", 0.5088, 0.7561, 0.3632], ["Ge", 0.7423, 0.4992, 0.3642], ["Ge", 0.125, 0.125, 0.3168], ["Ge", 0.375, 0.375, 0.3168], ["Ge", 0.125, 0.625, 0.3168], ["Ge", 0.375, 0.875, 0.3168], ["Ge", 0.625, 0.125, 0.3168], ["Ge", 0.875, 0.375, 0.3168], ["Ge", 0.625, 0.625, 0.3168], ["Ge", 0.875, 0.875, 0.3168], ["Ge", 0.0, 0.0, 0.2715], ["Ge", 0.25, 0.25, 0.2715], ["Ge", 0.0, 0.5, 0.2715], ["Ge", 0.25, 0.75, 0.2715], ["Ge", 0.5, 0.0, 0.2715], ["Ge", 0.75, 0.25, 0.2715], ["Ge", 0.5, 0.5, 0.2715], ["Ge", 0.75, 0.75, 0.2715], ["Ge", 0.125, 0.375, 0.2263], ["Ge", 0.375, 0.125, 0.2263], ["Ge", 0.125, 0.875, 0.2263], ["Ge", 0.375, 0.625, 0.2263], ["Ge", 0.625, 0.375, 0.2263], ["Ge", 0.875, 0.125, 0.2263], ["Ge", 0.625, 0.875, 0.2263], ["Ge", 0.875, 0.625, 0.2263], ["Ge", 0.0, 0.25, 0.181], ["Ge", 0.25, 0.0, 0.181], ["Ge", 0.0, 0.75, 0.181], ["Ge", 0.25, 0.5, 0.181], ["Ge", 0.5, 0.25, 0.181], ["Ge", 0.75, 0.0, 0.181], ["Ge", 0.5, 0.75, 0.181], ["Ge", 0.75, 0.5, 0.181], ["Ge", 0.125, 0.125, 0.1358], ["Ge", 0.375, 0.375, 0.1358], ["Ge", 0.125, 0.625, 0.1358], ["Ge", 0.375, 0.875, 0.1358], ["Ge", 0.625, 0.125, 0.1358], ["Ge", 0.875, 0.375, 0.1358], ["Ge", 0.625, 0.625, 0.1358], ["Ge", 0.875, 0.875, 0.1358], ["Ge", 0.0091, 0.9898, 0.0912], ["Ge", 0.2461, 0.2535, 0.0895], ["Ge", 0.0021, 0.4985, 0.0879], ["Ge", 0.2562, 0.7436, 0.0898], ["Ge", 0.4978, 0.0046, 0.0881], ["Ge", 0.7505, 0.2497, 0.0892], ["Ge", 0.5063, 0.4954, 0.0924], ["Ge", 0.7507, 0.7558, 0.0889], ["Ge", 0.119, 0.3701, 0.04], ["Ge", 0.3536, 0.1105, 0.0448], ["Ge", 0.1293, 0.8613, 0.0438], ["Ge", 0.3896, 0.619, 0.0465], ["Ge", 0.6231, 0.3756, 0.0431], ["Ge", 0.8832, 0.1177, 0.0495], ["Ge", 0.6076, 0.8617, 0.0401], ["Ge", 0.869, 0.624, 0.0437], ["Ge", 0.0122, 0.2091, 0.9933], ["Ge", 0.2456, 0.9689, 0.9915], ["Ge", 0.9868, 0.7532, 0.997], ["Ge", 0.278, 0.4842, 0.0007], ["Ge", 0.4752, 0.2503, 0.0058], ["Ge", 0.8163, 0.0093, 0.9869], ["Ge", 0.5446, 0.6915, 0.9963], ["Ge", 0.7087, 0.5445, 0.0005], ["O", 0.3968, 0.3036, 0.6399], ["O", 0.3489, 0.8618, 0.7972], ["O", 0.1394, 0.8501, 0.8677], ["Tm", 0.1446, 0.503, 0.7691], ["Tm", 0.1178, 0.2616, 0.7044], ["O", 0.0131, 0.6894, 0.9466], ["O", 0.3464, 0.4349, 0.5482], ["O", 0.2687, 0.4081, 0.8076], ["O", 0.8088, 0.5341, 0.8521], ["O", 0.652, 0.8179, 0.8574], ["Tm", 0.9912, 0.8641, 0.906], ["Tm", 0.6753, 0.3833, 0.6132], ["O", 0.1768, 0.8098, 0.631], ["O", 0.3219, 0.1484, 0.5328], ["Tm", 0.6553, 0.138, 0.553], ["Tm", 0.272, 0.0094, 0.754], ["Tm", 0.2287, 0.2452, 0.9374], ["O", 0.0351, 0.6435, 0.6649], ["Tm", 0.4344, 0.1265, 0.6634], ["O", 0.8143, 0.4759, 0.5868], ["O", 0.4059, 0.8856, 0.8925], ["O", 0.0486, 0.4715, 0.5701], ["O", 0.0166, 0.6447, 0.7473], ["O", 0.9921, 0.0044, 0.5041], ["Tm", 0.9593, 0.3261, 0.6012], ["Tm", 0.3694, 0.8017, 0.6452], ["Tm", 0.3933, 0.9854, 0.5616], ["O", 0.1207, 0.8884, 0.7696], ["O", 0.848, 0.8458, 0.7814], ["O", 0.0173, 0.5578, 0.4906], ["Tm", 0.6768, 0.3891, 0.8406], ["Tm", 0.9084, 0.5412, 0.7006], ["Tm", 0.7214, 0.8068, 0.7285], ["O", 0.2292, 0.6881, 0.4992], ["Tm", 0.186, 0.4916, 0.5229], ["Tm", 0.2503, 0.9961, 0.8821], ["O", 0.6777, 0.9529, 0.9732], ["Tm", 0.5109, 0.9933, 0.937], ["O", 0.5385, 0.0197, 0.5099], ["O", 0.1324, 0.1424, 0.8898], ["O", 0.0301, 0.2982, 0.946], ["Tm", 0.1489, 0.5376, 0.6315], ["O", 0.8869, 0.7365, 0.8733], ["O", 0.7901, 0.2275, 0.6083], ["Tm", 0.1509, 0.0063, 0.6355], ["O", 0.8713, 0.1308, 0.9569], ["O", 0.8015, 0.7001, 0.6705], ["Tm", 0.9419, 0.1837, 0.8909], ["O", 0.0871, 0.1871, 0.5942], ["O", 0.3167, 0.6477, 0.8652], ["O", 0.5886, 0.3148, 0.5593], ["O", 0.5038, 0.1131, 0.5941], ["O", 0.056, 0.9057, 0.6891], ["O", 0.0614, 0.594, 0.8312], ["O", 0.1527, 0.2954, 0.4963], ["Tm", 0.5, 0.9076, 0.8328], ["O", 0.5314, 0.5354, 0.616], ["O", 0.3412, 0.4153, 0.4634], ["O", 0.7701, 0.6152, 0.7515], ["Tm", 0.8948, 0.668, 0.7999], ["Tm", 0.9464, 0.8061, 0.6468], ["O", 0.5167, 0.7017, 0.9412], ["Tm", 0.2045, 0.7504, 0.8164], ["O", 0.6325, 0.124, 0.6806], ["Tm", 0.9076, 0.5908, 0.5472], ["O", 0.782, 0.2849, 0.8851], ["O", 0.3913, 0.9062, 0.983], ["O", 0.5175, 0.5848, 0.7161], ["Tm", 0.4277, 0.5976, 0.5622], ["O", 0.2557, 0.3973, 0.7187], ["Tm", 0.3695, 0.2865, 0.7635], ["O", 0.1453, 0.1184, 0.9863], ["O", 0.263, 0.6527, 0.7596], ["O", 0.5823, 0.8546, 0.7714], ["O", 0.9957, 0.264, 0.8318], ["O", 0.2342, 0.6055, 0.5762], ["O", 0.2972, 0.6157, 0.6655], ["O", 0.5138, 0.338, 0.7226], ["Tm", 0.3935, 0.4764, 0.8543], ["O", 0.3159, 0.8601, 0.7093], ["O", 0.7354, 0.9843, 0.5821], ["Tm", 0.7826, 0.0592, 0.6432], ["Tm", 0.6458, 0.4687, 0.741], ["Tm", 0.4596, 0.2041, 0.8699], ["Tm", 0.1827, 0.2459, 0.8326], ["Tm", 0.138, 0.1264, 0.5352], ["O", 0.7233, 0.4642, 0.6796], ["O", 0.4995, 0.3131, 0.8149], ["O", 0.5695, 0.5512, 0.8413], ["O", 0.1857, 0.902, 0.9443], ["O", 0.7272, 0.328, 0.776], ["O", 0.3892, 0.7878, 0.5751], ["Tm", 0.7683, 0.9549, 0.8311], ["Tm", 0.6856, 0.3189, 0.9382], ["O", 0.8157, 0.7554, 0.5097], ["O", 0.5455, 0.7907, 0.6811], ["O", 0.9952, 0.3991, 0.7445], ["O", 0.4398, 0.1124, 0.7415], ["O", 0.871, 0.3814, 0.4683], ["Tm", 0.9578, 0.9719, 0.7412], ["Tm", 0.6728, 0.6534, 0.8829], ["O", 0.3279, 0.1052, 0.8315], ["O", 0.5785, 0.0538, 0.8695], ["O", 0.5654, 0.1856, 0.9654], ["O", 0.9759, 0.7493, 0.5752], ["Tm", 0.4361, 0.7526, 0.7434], ["Tm", 0.8857, 0.9123, 0.5535], ["Tm", 0.9006, 0.2537, 0.7742], ["O", 0.7575, 0.1759, 0.4972], ["O", 0.7783, 0.0882, 0.781], ["Tm", 0.1546, 0.7511, 0.7104], ["O", 0.0335, 0.3934, 0.657], ["O", 0.3489, 0.9834, 0.6297], ["O", 0.9537, 0.9736, 0.6123], ["Tm", 0.9646, 0.5743, 0.8883], ["O", 0.193, 0.1922, 0.7668], ["O", 0.2311, 0.1169, 0.6852], ["Tm", 0.3213, 0.7364, 0.9237], ["Tm", 0.4104, 0.2779, 0.5724], ["Tm", 0.6223, 0.1681, 0.7448], ["O", 0.7394, 0.51, 0.946], ["O", 0.8976, 0.0044, 0.8754], ["Tm", 0.1793, 0.7801, 0.5646], ["O", 0.3603, 0.348, 0.9823], ["O", 0.3039, 0.3248, 0.8839], ["O", 0.3676, 0.8812, 0.4753], ["O", 0.2634, 0.5698, 0.9555], ["O", 0.5132, 0.5801, 0.5], ["Tm", 0.4022, 0.458, 0.6807], ["O", 0.8237, 0.9293, 0.6927], ["O", 0.3607, 0.1109, 0.9256], ["Tm", 0.6301, 0.6347, 0.6605], ["O", 0.9667, 0.153, 0.7214], ["O", 0.5558, 0.3612, 0.8963], ["O", 0.1953, 0.966, 0.5621], ["O", 0.9138, 0.8867, 0.9747]]}, "definitions": "The barrier for holes is the channel's valence edge less the insulator's, and that for electrons is the insulator's conduction edge less the channel's. By our own rule, the glass's valence edge passes over one filled level for every 20 anions, which in oxides usually puts it 0.2 to 0.7 eV under the highest, and with nitrogen can put it further. Its conduction edge passes over up to as many empty levels that are spread over fewer than ten atoms.", "run_times": ["r²SCAN and HSE06 on the channel's crystal in our DFT code (8 atoms): 44 s on 16 vCPUs (Intel Xeon).", "melt, quench and vibrations of the glass with PET-MAD, 6 runs (100 atoms): 1,040 to 2,305 s each on 4 vCPUs (AMD EPYC, Intel Xeon).", "r²SCAN relaxation of the glass in our DFT code, 6 runs (100 atoms): 101 to 878 s each on 16 vCPUs (AMD EPYC, Intel Xeon).", "levels of the glass in our DFT code, once with HSE06 and twice with dielectric-dependent PBE0, 6 runs (100 atoms): 205 to 472 s each on 16 vCPUs (AMD EPYC, Intel Xeon).", "melt and quench of the insulator on the channel with PET-MAD, 10 runs (224 atoms): 581 to 1,206 s each on 16 vCPUs (Intel Xeon).", "r²SCAN relaxation of the stack in our DFT code, 10 runs (224 atoms): 306 to 736 s each on 16 vCPUs (AMD EPYC, Intel Xeon)."]}